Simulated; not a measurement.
{"title": "Selective deposition: binding and first reactions of HfCl₄ [hafnium tetrachloride] on TiN(111), with a full layer of O in the places of the next N, and H on one O in three", "notation": "A star marks what is bound to the surface.", "series": [{"series": "Selective deposition: HfCl₄ [hafnium tetrachloride] on each surface", "what_changes": "the surface"}, {"series": "Selective deposition: each precursor on TiN(111), with a full layer of O in the places of the next N, and H on one O in three", "what_changes": "the precursor"}], "method": {"slab": "The slab was cut from the bulk crystal, with 7 atomic layers, of which 4 are Ti. The lowest 3 are held at the bulk's places. A held layer of O covers its back. For this record DFT relaxed all but the 48 held atoms of the slab's 112 (Ti₄₈N₃₆H₄O₂₄), in a periodic cell of 10.35 by 10.35 Å at 120° (0.93 nm²) that is 30 Å high.", "dft": "Plane-wave PAW DFT, with a cutoff of 540 eV (around which the plane waves fade out), a 3×3 mesh of k-points shifted from Γ by 0.5 and 0.5 of a step, Gaussian smearing of 0.2 eV and a dipole correction. Each gas is one molecule in a box, at the same cutoff. Structures were converged on r²SCAN+rVV10's own forces, to 0.03 eV/Å unless a doubt says otherwise, by our optimiser, in which a learned potential only chooses the next point. Each energy is then a single point with a search for lower electronic states, magnetic ones included. The values in optB88-vdW, rev-vdW-DF2 and RPBE are such single points on r²SCAN+rVV10's structures, and not those methods' own minima or saddles. RPBE has no dispersion term, so can put a state that dispersion binds, as it does a large adsorbed molecule, far too high.", "search_for_poses": "Poses of the whole molecule were proposed by the learned potential PET-MAD-S 1.6.0 and another learned potential, from 208 starts and by brief heating. DFT relaxed 5 of the lowest. The bound state is the lowest that stayed whole, of those and of the reactions' own starts, and a lower one may exist.", "search_for_reactions": "The sorts of reaction were chosen by rule, from the molecule's groups and the face's sites. Each was searched with the potential PET-MAD (PET-MAD-S 1.6, learned from r²SCAN without spin), with D3(BJ) added, from many docked starts at a few sites of each kind and from the lowest poses, by climbing from half-made bonds and by driving them. DFT followed the likeliest paths of the likeliest sorts, going by their tops and by how firmly their products are held. A product is its own path's, and a lower one may lie at another site. No barrier was searched for between the gas, the bound state and a path's own start. A lower path, or another reaction altogether, may exist.", "warnings": "The optimiser's points go through the program's interface for dynamics, which can warn of a trajectory's energy whenever the search jumps to an unrelated structure. A real change of electronic state at a given structure shows against its single point, and is then listed as a doubt.", "states": "All of these are r²SCAN+rVV10's, unless a key names another method. An atom's number is its place in the cell, and a bonded neighbour is any atom within about 1.3 times the sum of the covalent radii, which at a saddle can be a mere contact. Energies count from the surface before the step, with any arriving gas far away. An imaginary wavenumber is from DFT's curvature along a direction that the optimiser's model gave, so its size is a lower limit. Where a molecule has no bound empty level, its LUMO is a state of its box. The dipole is the whole cell's, and is positive where its positive end is on top. Lists of vibrations hold the other atoms still, and so can give a smaller imaginary one. Positions are those of the molecule and the atoms that hold it, with the vacuum along +z."}, "known_errors": ["This method's transition states missed our check against measurements: r²SCAN+rVV10 put 18 of 19, mostly of small molecules on silicon and metals, lower against the gas than experiments do, and was off by 0.38 eV on average (76% of their mean size, or 3.7 decades in a rate at 250 °C), and rev-vdW-DF2 by 0.30 eV (59%). A second check judged r²SCAN+rVV10's mean errors by pass marks that we fixed beforehand. Its measurements are mostly of small molecules, and its desorptions mostly of weakly bound ones, near 200 K. The 55 free-energy barriers to desorption from metals were 22% off, mostly too high, which passes, but is no better than guessing one value for all (rev-vdW-DF2 was 30% off, mostly too low, and misses). Without Au and Ag r²SCAN+rVV10's error is 32%, which would miss. The 31 on bare oxides and graphite were 18% off, which passes (rev-vdW-DF2 was 29% off, and misses). The 20 prefactors of desorption were 1.5 decades off, mostly too high, which only just passes, but is no better than guessing one value for all. The 16 free-energy barriers to a first reaction on metals were 26% off, mostly too low, which misses (rev-vdW-DF2 was 26% off, mostly too low, and misses). The 14 free-energy barriers to a layer's decomposition on metals were 51% off, mostly too high, which misses, and is no better than guessing one value for all (rev-vdW-DF2 was 50% off, and misses). The worst was four times too high, in a perfect layer that left its fragments no free site, and 3 more layers gave no value. The 10 chances that a precursor reacts at a collision were 4.2 decades off, too high in 8, which misses, and is no better than guessing one value for all (rev-vdW-DF2 was 4.0 decades off, too high in 8, and misses). About half of those references are our estimates from the dose that saturates a face, whereas the calculation is for its best site. The 12 chances that H₂ or CH₄ reacts at a collision with a metal were 1.6 decades off, too high in 12, which passes (rev-vdW-DF2 was 1.0 decades off, too high in 10, and passes). The 43 full layers' densities were 27% off, which misses. On metals the outcome was right for 42 of 43 molecules that react on heating, and 18 of 27 that leave whole, which misses. Another 5 of its slowest cases hadn't ended. No rate was checked for a precursor of Mo, Ru or Hf, on a native oxide, or for any precursor on a layer.", "In r²SCAN+rVV10, 39 bound states moved by 0.02 eV on average (1% of the binding), and by 0.2 eV at most. The tops of 34 fastest reactions moved by 0.11 eV (11% of the barrier): four were lower by 0.1 to 0.5 eV, and three were higher, the worst by 0.8 and 1.2 eV. Once a slower reaction's top fell by 0.5 eV, which made it the fastest. Both searches share their potentials and their rules for sites, so they can miss the same path.", "Outside the rates, energies are electronic ones, extrapolated to no smearing, with no zero-point, thermal or entropy terms and no spin–orbit coupling. They hold for this slab and coverage, and the slab's size wasn't varied for this case.", "The face is one ideal slab, without steps, defects or impurities other than any that its description names, and it carries one such molecule in each cell.", "These are calculated steps on ideal slabs, and no forecast of whether or where a film grows, even where the methods agree. A rule that we built on such steps called 22 of 50 published cases of selective deposition rightly (44%), where always saying “no selectivity” gets 25.", "Our oxidised TiN ends in a closed, ordered layer, in which each O is bonded to three Ti, with no terminal OH or open Ti. In r²SCAN+rVV10 at 250 °C, eight inhibitors reacted 3 to 26 decades more slowly on it than on our amorphous TiO₂, so a real, disordered oxide on TiN may be far more reactive."], "doubts": ["The full, ordered layer is an idealised ending.", "Some of these results are doubtful; see the notes after them."], "binding": {"value": {"quantity": "adsorption energy, which is negative where it binds. With its sign turned it's the barrier to desorption, if none lies in the way of adsorption", "eV": {"r²SCAN+rVV10": -1.36, "optB88-vdW": -1.34, "rev-vdW-DF2": -1.13, "RPBE": 0.16}, "agreement": "The slab's 3 methods with dispersion agree on the sign, and span 0.23 eV, or 17% of r²SCAN+rVV10's value. RPBE, without dispersion, has the opposite sign to r²SCAN+rVV10."}, "relaxed_poses_above_the_lowest_in_r²SCAN+rVV10_eV": "0.00, 0.00, 0.34, 0.34, 0.46. These are the relaxations' own energies, before any search for a lower magnetic state.", "held_by": "1 bond between its Hf and the face's O and 3 hydrogen bonds between its Cl and the face's H", "shortest_distances_Å": {"its Hf to the face's O": 2.01, "its Cl to the face's H": 1.93}, "its_most_stretched_bond": "Hf–Cl, by 6%", "states": {"the surface alone": {"bonded_neighbours_Å": {"H86": "O85 0.96", "O98": "Ti82 1.97, Ti84 1.97, Ti73 1.97"}, "bader_charges_e": {"H86": 0.61, "O98": -1.23}, "work_function_eV": 3.53, "dipole_e_Å": 1.23}, "the free molecule": {"bonded_neighbours_Å": {"Hf113": "Cl117 2.30, Cl114 2.30, Cl116 2.30, Cl115 2.30", "Cl114": "Hf113 2.30"}, "bader_charges_e": {"Hf113": 2.39, "Cl114": -0.6}, "homo_lumo_gap_eV": {"r²SCAN+rVV10": 5.88}}, "the bound molecule": {"bonded_neighbours_Å": {"H86": "O99 1.00", "O98": "Hf113 2.01, Ti84 2.14, Ti73 2.15, Ti82 2.17", "Hf113": "O98 2.01, Cl115 2.35, Cl117 2.42, Cl116 2.43, Cl114 2.45", "Cl114": "Hf113 2.45"}, "bader_charges_e": {"H86": 0.62, "O98": -1.36, "Hf113": 2.5, "Cl114": -0.65, "sum over the atoms from the gas": -0.05}, "work_function_eV": 5.53, "dipole_e_Å": 0.2}}, "vibrations": {"method": "r²SCAN+rVV10, harmonic, with imaginary wavenumbers written as negative", "moving_atoms": "H3Cl4HfO3", "zero_point_energy_less_the_reactants_eV": -0.01, "wavenumbers_per_cm": [3123, 3065, 3024, 920, 863, 852, 838, 794, 787, 595, 526, 487, 434, 407, 373, 366, 359, 347, 342, 315, 295, 267, 185, 165, 159, 135, 126, 115, 105, 74, 42, 25, 19]}, "positions_Å": "Ti73 6.06 7.44 14.21; Ti82 3.46 5.93 14.23; Ti84 6.07 4.50 14.22; H86 5.30 8.90 16.32; O98 5.20 5.97 15.51; O99 5.18 8.98 15.34; Hf113 5.26 5.98 17.52; Cl114 5.83 8.29 18.08; Cl115 7.43 5.41 18.24; Cl116 3.01 6.63 18.18; Cl117 4.56 3.73 18.11"}, "reactions": [{"sort": "exchange of its Cl with the face's O–H", "equation": "O–H* + HfCl₄ → O–HfCl₃* + HCl", "outcome": "DFT joined no sound path from the reactants to the product. A proposed top converged to a saddle, which wasn't followed down, and is given as an approximate top. The products, and any doubts or notes on a saddle, are those of another path, which began past a higher top.", "doubts": ["Some of these results are doubtful; see the notes after them."], "values": [{"quantity": "barrier, from the bound molecule to the approximate top", "eV": {"r²SCAN+rVV10": 0.76, "optB88-vdW": 0.73, "rev-vdW-DF2": 0.72, "RPBE": 0.93}, "agreement": "The slab's 3 methods with dispersion span 0.04 eV, or 5% of r²SCAN+rVV10's value."}, {"quantity": "energy of the approximate top, from the reactants apart", "eV": {"r²SCAN+rVV10": -0.6, "optB88-vdW": -0.61, "rev-vdW-DF2": -0.42, "RPBE": 1.09}, "agreement": "The slab's 3 methods with dispersion agree on the sign, and span 0.19 eV, or 32% of r²SCAN+rVV10's value. RPBE, without dispersion, has the opposite sign to r²SCAN+rVV10."}, {"quantity": "reaction energy with all the products on the surface, from the reactants apart", "eV": {"r²SCAN+rVV10": -1.56, "optB88-vdW": -1.57, "rev-vdW-DF2": -1.36, "RPBE": 0.04}, "agreement": "The slab's 3 methods with dispersion agree on the sign, and span 0.21 eV, or 13% of r²SCAN+rVV10's value. RPBE, without dispersion, has the opposite sign to r²SCAN+rVV10."}, {"quantity": "reaction energy with the by-product in the gas, from the reactants apart", "eV": {"r²SCAN+rVV10": -1.3, "optB88-vdW": -1.27, "rev-vdW-DF2": -1.12, "RPBE": -0.08}, "agreement": "The slab's 3 methods with dispersion agree on the sign, and span 0.18 eV, or 14% of r²SCAN+rVV10's value. RPBE, without dispersion, has the same sign as r²SCAN+rVV10."}, {"quantity": "desorption energy of the by-product, which includes the surface's relaxation afterwards, with no barrier searched for", "eV": {"r²SCAN+rVV10": 0.26, "optB88-vdW": 0.3, "rev-vdW-DF2": 0.24, "RPBE": -0.12}, "agreement": "The slab's 3 methods with dispersion agree on the sign, and span 0.06 eV, or 23% of r²SCAN+rVV10's value. RPBE, without dispersion, has the opposite sign to r²SCAN+rVV10."}], "notes": ["Where two minima follow each other on the path, the saddle between them wasn't located. They can differ in conformation or in bonding."], "states": [{"state": "the approximate top", "lengths_Å": {"H94–Cl115": 1.36, "Hf113–O99": 2.19, "O93–H94": 1.54, "Hf113–Cl115": 2.79}, "bonded_neighbours_Å": {"O93": "Ti79 2.03, Ti82 2.03, Ti83 2.04", "H94": "Cl115 1.36", "O99": "Ti73 2.04, Ti83 2.06, Ti74 2.14, Hf113 2.19", "Hf113": "O99 2.19, O98 2.21, Cl114 2.36, Cl117 2.39, Cl116 2.41, Cl115 2.79", "Cl115": "H94 1.36, Hf113 2.79"}, "bader_charges_e": {"O93": -1.3, "H94": 0.43, "O99": -1.34, "Hf113": 2.53, "Cl115": -0.43}, "work_function_eV": 5.54, "dipole_e_Å": 0.2}, {"state": "the path's end", "is": "a minimum", "energy_eV": -1.56, "lengths_Å": {"H94–Cl116": 1.29, "Hf113–O98": 2.25, "O93–H94": 1.99, "Hf113–Cl116": 4.78}, "bonded_neighbours_Å": {"O93": "Ti79 1.97, Ti82 1.98, Ti83 1.98", "H94": "Cl116 1.29", "O98": "Ti73 2.04, Ti84 2.05, Ti82 2.07, Hf113 2.25", "Hf113": "O100 2.19, O85 2.19, O98 2.25, Cl115 2.33, Cl117 2.40, Cl114 2.41", "Cl116": "H94 1.29"}, "bader_charges_e": {"O93": -1.23, "H94": 0.33, "O98": -1.33, "Hf113": 2.57, "Cl116": -0.34}, "work_function_eV": 5.78, "dipole_e_Å": 0.08, "other_bonds_since_the_reactants": "O85–Hf113, H86–O99 and O100–Hf113 formed, and O85–H86 parted"}, {"state": "the surface after the step", "is": "a minimum", "lengths_Å": {"Hf113–O98": 2.24}, "bonded_neighbours_Å": {"O93": "Ti79 1.94, Ti82 1.96, Ti83 1.97", "O98": "Ti73 2.05, Ti84 2.05, Ti82 2.07, Hf113 2.24", "Hf113": "O100 2.17, O85 2.17, O98 2.24, Cl115 2.34, Cl117 2.41, Cl114 2.41"}, "bader_charges_e": {"O93": -1.2, "O98": -1.33, "Hf113": 2.57}, "work_function_eV": 5.55, "dipole_e_Å": 0.19, "other_bonds_since_the_reactants": "O85–Hf113, H86–O99 and O100–Hf113 formed, and O85–H86 parted"}], "vibrations_at_its_top": {"method": "r²SCAN+rVV10, harmonic, with imaginary wavenumbers written as negative", "moving_atoms": "H2Cl4HfO3", "zero_point_energy_less_the_reactants_eV": -0.11, "wavenumbers_per_cm": [3114, 1990, 883, 745, 730, 618, 539, 477, 466, 421, 407, 396, 360, 344, 339, 329, 320, 292, 183, 176, 169, 131, 126, 111, 86, 72, 65, 46, 28, -109]}, "positions_Å": {"the approximate top": "Ti73 6.01 7.47 14.14; Ti74 6.05 10.37 14.26; Ti79 0.86 7.46 14.29; Ti82 3.42 5.94 14.27; Ti83 3.43 8.99 14.23; O93 2.61 7.48 15.32; H94 2.24 8.10 16.69; O98 5.15 6.12 15.38; O99 5.12 8.81 15.39; Hf113 4.90 7.47 17.11; Cl114 3.63 5.75 18.13; Cl115 2.54 8.76 17.83; Cl116 6.91 6.40 17.89; Cl117 5.69 9.37 18.33", "the surface after the step": "Ti73 6.04 7.45 14.15; Ti74 6.08 10.45 14.22; Ti79 0.89 7.47 14.36; Ti82 3.49 5.97 14.33; Ti83 3.38 8.99 14.27; O85 7.70 7.35 15.37; H86 5.28 8.77 16.32; O93 2.61 7.46 15.25; O98 5.29 5.97 15.36; O99 5.17 8.95 15.35; O100 7.69 4.59 15.37; Hf113 6.94 5.97 16.87; Cl114 5.87 7.80 18.02; Cl115 8.91 5.87 18.12; Cl117 5.78 4.20 18.01"}, "notes_on_the_results": {"doubts": ["Its saddle is DFT's version of a proposed path's top, and wasn't joined to the reactants and the product, so a higher one may lie on the way.", "By the path's start, O85–H86 parted too. The energies include that."]}}], "rates": {"about": "Rates are by transition-state theory, from each named method's energies on r²SCAN+rVV10's structures, with a value for each temperature. The spread is the range of the methods' logarithms. rev-vdW-DF2 and optB88-vdW are close kin, so their agreement shows little. Gases are ideal, with their translation, rigid rotation, symmetry number and spin. Calculated vibrations are r²SCAN+rVV10's harmonic ones, of the whole molecule and of the surface's light atoms that it engages. A small imaginary one counts as real, and any under 50 cm⁻¹ is raised to that. Every site is taken to cover 0.2 nm², to match the calculated one, to ignore its neighbours and to trap each molecule that strikes it while it's empty. Desorption follows from that by detailed balance. “At once” marks a constant over kT/h, about 10¹³ s⁻¹, where this theory fails and no spread is given. A reaction's rate is how fast an unreacted site is converted for good, if that were its only reaction. A product can fall back until its by-product leaves, or until a further step uses it up, which is assumed to take a second. Only the time that a site spends unreacted is counted, so a rate can exceed that step's. The rate includes the wait for a molecule, so it can't exceed the collisions, and methods that all reach that limit may still differ on the barrier. Tunnelling, other conformers and a weakly bound molecule's free gliding are left out, so the spread isn't the whole error. These are single steps on an ideal face, and not rates of growth.", "celsius": [150, 250, 350, 450], "gas_pressure_Pa": 10, "log10_collisions_with_a_site_per_second": [4.2, 4.1, 4.1, 4.0], "the_whole_molecule": {"vibrations": "calculated", "entropy_of_adsorption_J_per_mol_K_at_250_C_and_1_bar": -195, "desorption": {"log10_prefactor_per_second_at_250_C": 18.1, "arrhenius_activation_energy_eV_at_250_C": {"r²SCAN+rVV10": 1.32, "rev-vdW-DF2": 1.09, "optB88-vdW": 1.29}, "log10_rate_constant_per_second": {"r²SCAN+rVV10": [2.4, 5.4, 7.4, 8.9], "rev-vdW-DF2": [5.1, 7.6, 9.2, 10.4], "optB88-vdW": [2.7, 5.6, 7.6, 9.0], "spread": [2.7, 2.2, 1.8, 1.5]}}, "log10_share_of_sites_taken_if_it_did_not_react": {"r²SCAN+rVV10": [0.0, -1.3, -3.4, -4.8], "rev-vdW-DF2": [-1.0, -3.5, -5.2, -6.4], "optB88-vdW": [0.0, -1.5, -3.5, -5.0], "spread": [1.0, 2.2, 1.8, 1.6]}}, "reactions": [{"equation": "O–H* + HfCl₄ → O–HfCl₃* + HCl", "note": "An approximate top stands in for its transition state, so its rate is rough.", "vibrations": "calculated", "over_its_transition_state_from_the_bound_molecule": {"log10_prefactor_per_second_at_250_C": 13.4, "arrhenius_activation_energy_eV_at_250_C": {"r²SCAN+rVV10": 0.69, "rev-vdW-DF2": 0.65, "optB88-vdW": 0.66}, "log10_rate_constant_per_second": {"r²SCAN+rVV10": [5.1, 6.7, 7.8, 8.6], "rev-vdW-DF2": [5.6, 7.1, 8.1, 8.8], "optB88-vdW": [5.5, 7.0, 8.0, 8.8], "spread": [0.5, 0.4, 0.3, 0.2]}}, "log10_reverse_rate_constant_per_second": {"r²SCAN+rVV10": [0.4, 2.5, 4.0, 5.0], "rev-vdW-DF2": [0.6, 2.7, 4.1, 5.1], "optB88-vdW": [0.3, 2.5, 3.9, 5.0], "spread": [0.3, 0.2, 0.2, 0.1]}, "desorption_of_its_by_product": {"log10_prefactor_per_second_at_250_C": 14.4, "arrhenius_activation_energy_eV_at_250_C": {"r²SCAN+rVV10": 0.18, "rev-vdW-DF2": 0.15, "optB88-vdW": 0.22}, "log10_rate_constant_per_second": {"r²SCAN+rVV10": [12.2, 12.6, 12.9, 13.1], "rev-vdW-DF2": [12.5, 12.9, 13.1, "at once"], "optB88-vdW": [11.7, 12.3, 12.6, 12.8], "spread": [0.8, 0.6, 0.5, null]}}, "log10_chance_that_a_colliding_molecule_reacts_before_it_leaves": {"r²SCAN+rVV10": [0.0, 0.0, -0.2, -0.5], "rev-vdW-DF2": [-0.1, -0.6, -1.2, -1.6], "optB88-vdW": [0.0, 0.0, -0.1, -0.4], "spread": [0.1, 0.6, 1.1, 1.2]}, "log10_rate_per_site_per_second": {"r²SCAN+rVV10": [4.1, 4.1, 3.9, 3.6], "rev-vdW-DF2": [4.0, 3.5, 2.9, 2.4], "optB88-vdW": [4.1, 4.1, 3.9, 3.6], "spread": [0.1, 0.6, 1.0, 1.2]}}]}, "notes_on_the_results": {"doubts": ["One of the face's protons moved to, or well towards, another atom under the bound molecule. The binding includes that, and no barrier to it was searched for."]}, "run_times": ["placing of the adsorbate's starts, by geometry alone: 3 s on 4 vCPUs (AMD EPYC).", "relaxations with a learned potential, and not DFT, 2 runs (117 atoms): 2 to 24 s each on one shared H100.", "anneals by molecular dynamics, and relaxations with a learned potential, and not DFT, 2 runs (115 to 117 atoms): 39 to 40 s each on one shared H100.", "search for poses with the learned potential PET-MAD-S 1.6.0 and D3 (117 atoms): 780 s on 16 vCPUs (Intel Xeon).", "r²SCAN+rVV10 relaxation, with the learned potential PET-MAD choosing the steps, 10 runs (112 to 117 atoms): 135 to 470 s each on 16 vCPUs (AMD EPYC, Intel Xeon).", "r²SCAN+rVV10 single point, with a search for lower electronic states, 16 runs (112 to 117 atoms): 507 to 1,932 s each on 16 vCPUs (AMD EPYC, Intel Xeon).", "r²SCAN+rVV10 relaxation of a molecule in the DFT code, with the learned potential PET-MAD choosing the steps, 2 runs (2 to 5 atoms): 19 to 32 s each on 8 vCPUs (AMD EPYC).", "r²SCAN+rVV10 single point of a molecule in the DFT code, with a search for lower electronic states, 2 runs (2 to 5 atoms): 24 to 35 s each on 8 vCPUs (AMD EPYC).", "search for the step's paths with the learned potential PET-MAD and D3(BJ) (117 atoms): 2,359 s on 16 vCPUs (AMD EPYC).", "r²SCAN+rVV10 search for saddles and their ends in the DFT code, with the learned potential PET-MAD choosing the steps (117 atoms): 21,770 s on 16 vCPUs (AMD EPYC).", "rev-vdW-DF2 single point of a molecule in the DFT code, with a search for lower electronic states, 2 runs (2 to 5 atoms): 16 to 25 s each on 8 vCPUs (AMD EPYC).", "optB88-vdW single point of a molecule in the DFT code, with a search for lower electronic states, 2 runs (2 to 5 atoms): 19 to 25 s each on 8 vCPUs (AMD EPYC).", "RPBE single point of a molecule in the DFT code, with a search for lower electronic states, 2 runs (2 to 5 atoms): 11 to 13 s each on 8 vCPUs (AMD EPYC).", "rev-vdW-DF2 single point, with a search for lower electronic states, 3 runs (112 to 117 atoms): 263 to 416 s each on 16 vCPUs (AMD EPYC).", "optB88-vdW single point, with a search for lower electronic states, 3 runs (112 to 117 atoms): 258 to 764 s each on 16 vCPUs (AMD EPYC, Intel Xeon).", "RPBE single point, with a search for lower electronic states, 3 runs (112 to 117 atoms): 255 to 508 s each on 16 vCPUs (AMD EPYC, Intel Xeon).", "rev-vdW-DF2 single points on 7 structures in the DFT code, with a search for lower electronic states (117 atoms): 3,392 s on 16 vCPUs (AMD EPYC).", "optB88-vdW single points on 7 structures in the DFT code, with a search for lower electronic states (117 atoms): 3,375 s on 16 vCPUs (AMD EPYC).", "RPBE single points on 7 structures in the DFT code, with a search for lower electronic states (117 atoms): 3,262 s on 16 vCPUs (AMD EPYC).", "r²SCAN+rVV10 force constants by finite differences in the DFT code, 9 runs (112 to 117 atoms): 1,241 to 4,712 s each on 16 vCPUs (AMD EPYC, Intel Xeon).", "r²SCAN+rVV10 force constants by finite differences in the DFT code, 2 runs (2 to 5 atoms): 41 to 127 s each on 8 vCPUs (AMD EPYC)."]}